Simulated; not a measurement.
{"material": "amorphous SiO₂/largely crystalline HfO₂ with an oxide layer of 75% Ge and 25% Pm", "family": "dipole layers between amorphous silica and largely crystalline hafnia", "design": {"dopant": "Ge", "codopant": "Pm", "share": 25}, "added_cations_1e14_per_cm2": {"Ge": 5.44, "Pm": 1.81}, "method": "Learned potentials made this structure. NEP89 quenched the two films, and PET-MAD relaxed them, and then, with every mass set to 25 u, melted the middle of the stack at 5000 K, held it at 3200 K for 4.5 ps, cooled it to 1400 K in 9 ps and then to 100 K, and relaxed it. r²SCAN in our DFT code at 500 eV (PAW, Γ point, dipole correction) then relaxed it for up to 12 steps, towards 0.12 eV/Å. Atoms tagged 0 stayed where the potentials put them, and those tagged 2 moved as one body. The undoped stacks' and crystalline oxides' values were calculated beforehand in our DFT code, with the same PAW files. A threshold shift is the vacuum step of a blank, which is the same stack with a layer of HfO₂, less this stack's. The learned potential is poor for open 4f shells, so it melted La in place of Pm, and only the DFT relaxation tells the two apart. There Pm is trivalent, with its 4f electrons held in the core, so their levels are left out of the gap.", "check_against_measurements": "This method missed its check: for six elements, differences between mean shifts were 0.32 V off, where 0.25 was allowed and predicting no change gives 0.44. That supports a large change's direction, and not its size. The other quantities are unchecked. No measured shift was compared for Ge. No measured shift was compared for Pm.", "limits": "There is no silicon channel, gate metal or fixed charge, and the layer was put at the interface by hand. The potentials have no explicit long-range electrostatics. PET-MAD's energies favour large dipoles more than r²SCAN's do, so it probably exaggerates differences between layers. The slab's free faces can set its gap. The melt's height is fixed by an assumed volume for each oxide, which the added thickness mostly repeats.", "note": "This is one small glass. Its step scatters from glass to glass by 0.6 to 1.2 V, depending on the layer, so only the mean of many is a prediction. A state's shares are as our DFT code divides it among the atoms, and another division would give other shares.", "caution": "Some of these results are doubtful; see the notes after them.", "zero_of_the_shifts": "The blank only adds HfO₂ to HfO₂, which should shift nothing, yet its vacuum step lies 0.26 ± 0.05 V from that of the stack with no layer, for an unknown cause. So the zero of these shifts is unsure by about that much, and those from the blank were mostly more negative than the measured ones. This layer's mean shift is negative from the blank and positive from the stack with no layer, so the calculation doesn't show which way it moves a threshold.", "threshold_shift_of_all_cells_V": {"mean": -0.128, "standard_error": 0.075, "cells": 126, "mean_from_the_stack_with_no_layer": 0.147}, "r2SCAN": {"vacuum_step_hafnia_less_silica_eV": -2.08, "slab_gap_eV": 3.717, "highest_filled_state_shares": {"Si": 0.03, "O": 0.96, "Hf": 0.0, "Ge": 0.0, "Pm": 0.01}, "lowest_empty_state_shares": {"Si": 0.01, "O": 0.52, "Hf": 0.3, "Ge": 0.17, "Pm": 0.01}, "threshold_shift_V": -0.003, "largest_force_left_eV_per_angstrom": 0.103, "dopants": {"Ge": {"effective_coordination_number": 4.26, "oxygen_bond_angstrom": 1.782, "share_of_its_oxygens_on_Si": 0.13, "share_of_its_oxygens_on_Hf": 0.83}, "Pm": {"effective_coordination_number": 3.31, "oxygen_bond_angstrom": 2.233, "share_of_its_oxygens_on_Si": 0.88, "share_of_its_oxygens_on_Hf": 0.25}}, "Si_O_Si_bridges": 43, "oxygens_on_one_Si": 10, "O_O_bonds": 0}, "structure_from_the_learned_potentials": {"cell_angstrom": [10.5, 10.5, 29.0], "elements": "Si Si Si O O Si O Si O O O O O Si O Si O Si O O O Si O O Si O O O O O Si Si Si O Si Si O Si O O O O Si O Si O O O O O Si Si O O O Si Si O O O Si O O Si O O O O O O O O Hf O O O Hf O O O O O O O O O O O Hf Hf O O O O Hf O Hf Hf Hf Hf Hf O O O O Hf O Hf O Hf Hf O O O O Hf O O Hf O Hf Hf Hf O O Hf Hf O Hf Hf O O O O Hf O O O O O O O O O O Ge O O O Ge O Ge O Ge O O O O Pm Pm O O Ge O O O Ge", "tags": "10000010011110101010001000001111110011000001101000111111111011110110100012221221221222211111122111212121121212221121112221122111221221211122122111111111111111111111111", "positions_angstrom": [[4.516, 6.86, 11.775], [4.351, 6.326, 8.699], [2.448, 8.462, 7.85], [2.838, 4.144, 6.01], [7.627, 9.33, 5.152], [5.653, 1.527, 7.599], [5.134, 0.757, 8.887], [7.677, 0.293, 5.847], [6.146, 0.677, 6.28], [3.524, 5.92, 12.683], [8.78, 5.642, 12.091], [4.0, 6.548, 10.274], [4.442, 8.351, 12.373], [7.079, 5.138, 5.952], [8.103, 9.928, 11.415], [1.261, 4.443, 6.26], [2.219, 4.125, 10.067], [0.442, 7.311, 6.201], [3.767, 10.135, 10.752], [1.574, 8.473, 6.467], [0.241, 3.421, 5.459], [9.214, 2.897, 5.775], [6.866, 4.076, 11.252], [8.537, 1.519, 5.116], [8.112, 7.9, 5.782], [5.745, 7.101, 8.541], [7.882, 7.853, 7.403], [10.353, 6.924, 7.652], [10.124, 4.017, 10.34], [0.159, 10.28, 11.472], [0.117, 7.597, 9.13], [9.425, 10.101, 10.471], [7.374, 5.583, 11.248], [0.576, 6.255, 9.917], [7.291, 6.694, 8.392], [4.309, 4.074, 6.689], [5.387, 2.108, 14.696], [7.461, 10.285, 12.826], [3.362, 9.729, 8.198], [4.557, 2.524, 7.001], [8.149, 4.062, 5.391], [8.451, 0.153, 7.264], [8.473, 1.536, 8.133], [9.509, 8.639, 9.68], [3.652, 0.332, 9.317], [7.405, 5.312, 7.544], [1.445, 8.503, 9.1], [3.285, 7.091, 7.764], [7.002, 2.208, 8.203], [9.685, 7.836, 5.348], [4.448, 9.966, 12.179], [9.95, 4.525, 11.882], [7.806, 6.382, 9.882], [2.739, 3.951, 13.927], [9.486, 3.216, 12.734], [8.747, 2.563, 13.985], [2.65, 2.661, 10.642], [9.119, 0.922, 9.522], [4.162, 2.772, 11.186], [4.376, 4.826, 8.123], [2.131, 5.398, 13.403], [6.063, 6.353, 11.974], [1.045, 4.087, 16.244], [0.837, 4.7, 9.469], [0.984, 4.418, 7.88], [2.626, 1.57, 9.399], [7.667, 3.474, 14.817], [9.368, 2.627, 7.373], [8.072, 1.167, 13.51], [7.318, 6.586, 5.218], [1.026, 5.926, 5.622], [5.529, 4.662, 5.763], [1.072, 9.849, 19.758], [3.828, 6.377, 22.062], [6.316, 1.13, 23.821], [3.829, 9.876, 22.063], [7.52, 5.521, 16.276], [6.358, 6.377, 21.864], [1.111, 6.373, 21.885], [3.786, 4.53, 16.436], [6.315, 4.628, 23.818], [3.516, 1.123, 23.881], [2.253, 1.011, 20.089], [8.756, 8.124, 23.884], [1.07, 4.623, 23.841], [6.316, 8.133, 23.814], [9.085, 2.87, 22.069], [3.141, 2.826, 18.628], [3.746, 0.883, 18.675], [4.136, 0.539, 15.176], [10.281, 1.219, 20.201], [0.136, 4.541, 20.234], [2.433, 8.095, 19.679], [6.358, 9.884, 21.86], [2.367, 6.374, 23.464], [7.649, 0.746, 19.271], [9.054, 8.101, 18.153], [0.233, 6.154, 16.093], [10.203, 1.121, 22.364], [6.545, 2.348, 16.353], [7.608, 9.875, 23.449], [7.68, 8.308, 19.659], [1.112, 9.875, 21.883], [7.859, 8.9, 16.792], [5.418, 4.76, 20.066], [2.367, 2.872, 23.464], [4.9, 6.568, 18.307], [10.2, 4.621, 22.367], [7.683, 9.086, 13.89], [7.608, 6.374, 23.451], [2.367, 9.874, 23.465], [9.085, 9.872, 22.067], [7.7, 6.339, 18.107], [9.268, 4.517, 16.804], [6.36, 2.873, 21.861], [1.371, 2.912, 19.777], [10.484, 6.534, 18.126], [9.968, 9.994, 18.379], [7.608, 2.871, 23.45], [3.516, 8.124, 23.88], [4.947, 4.626, 22.345], [1.067, 6.341, 19.795], [6.422, 6.511, 19.729], [1.112, 2.868, 21.882], [3.831, 2.875, 22.065], [6.352, 9.882, 19.789], [4.245, 4.553, 18.386], [5.152, 8.059, 20.257], [4.946, 8.128, 22.343], [4.948, 1.126, 22.344], [2.594, 1.839, 15.665], [1.071, 8.125, 23.841], [8.754, 4.621, 23.882], [5.009, 1.358, 17.122], [10.201, 8.124, 22.366], [6.244, 4.059, 17.196], [10.409, 8.134, 20.19], [0.19, 2.297, 18.107], [1.072, 1.126, 23.841], [8.758, 1.12, 23.883], [4.791, 9.531, 18.351], [9.086, 6.373, 22.072], [3.514, 4.625, 23.879], [1.67, 2.215, 11.826], [2.534, 5.108, 19.298], [3.883, 8.009, 18.604], [5.913, 0.086, 12.456], [1.632, 6.286, 14.639], [9.013, 6.526, 15.366], [10.043, 2.995, 16.591], [5.022, 0.925, 20.179], [9.234, 1.104, 18.657], [6.37, 6.9, 15.419], [2.63, 3.554, 15.649], [5.49, 9.65, 15.394], [2.135, 10.154, 17.952], [2.396, 9.819, 15.178], [2.97, 7.71, 17.086], [5.246, 3.632, 12.782], [1.099, 0.718, 13.232], [8.504, 1.886, 17.11], [0.849, 5.112, 12.467], [1.879, 8.983, 16.572], [0.299, 8.282, 16.398], [10.027, 2.185, 14.985], [3.551, 0.321, 13.22], [6.864, 8.576, 15.375]]}, "structure_after_r2SCAN": {"cell_angstrom": [10.5, 10.5, 29.0], "elements": "Si Si Si O O Si O Si O O O O O Si O Si O Si O O O Si O O Si O O O O O Si Si Si O Si Si O Si O O O O Si O Si O O O O O Si Si O O O Si Si O O O Si O O Si O O O O O O O O Hf O O O Hf O O O O O O O O O O O Hf Hf O O O O Hf O Hf Hf Hf Hf Hf O O O O Hf O Hf O Hf Hf O O O O Hf O O Hf O Hf Hf Hf O O Hf Hf O Hf Hf O O O O Hf O O O O O O O O O O Ge O O O Ge O Ge O Ge O O O O Pm Pm O O Ge O O O Ge", "tags": "10000010011110101010001000001111110011000001101000111111111011110110100012221221221222211111122111212121121212221121112221122111221221211122122111111111111111111111111", "positions_angstrom": [[4.441, 6.709, 11.78], [4.351, 6.326, 8.699], [2.448, 8.462, 7.85], [2.838, 4.144, 6.01], [7.627, 9.33, 5.152], [5.653, 1.527, 7.599], [5.122, 0.792, 8.907], [7.677, 0.293, 5.847], [6.146, 0.677, 6.28], [3.495, 5.674, 12.648], [8.725, 5.526, 12.083], [3.961, 6.471, 10.266], [4.217, 8.164, 12.418], [7.079, 5.138, 5.952], [7.939, 9.802, 11.306], [1.261, 4.443, 6.26], [2.163, 4.028, 10.103], [0.442, 7.311, 6.201], [3.804, 9.957, 10.675], [1.574, 8.473, 6.467], [0.241, 3.421, 5.459], [9.214, 2.897, 5.775], [6.741, 4.017, 11.328], [8.537, 1.519, 5.116], [8.112, 7.9, 5.782], [5.745, 7.101, 8.541], [7.882, 7.853, 7.403], [10.353, 6.924, 7.652], [10.062, 3.952, 10.288], [-0.038, 10.203, 11.594], [0.129, 7.558, 9.14], [9.33, 10.043, 10.471], [7.302, 5.51, 11.262], [0.562, 6.206, 9.927], [7.291, 6.694, 8.392], [4.309, 4.074, 6.689], [5.238, 1.871, 14.618], [7.347, 10.058, 12.76], [3.362, 9.729, 8.198], [4.557, 2.524, 7.001], [8.149, 4.062, 5.391], [8.451, 0.153, 7.264], [8.473, 1.536, 8.133], [9.511, 8.593, 9.682], [3.66, 0.302, 9.325], [7.405, 5.312, 7.544], [1.458, 8.462, 9.114], [3.285, 7.091, 7.764], [7.002, 2.208, 8.203], [9.685, 7.836, 5.348], [4.32, 9.757, 12.147], [9.864, 4.384, 11.848], [7.751, 6.302, 9.893], [2.716, 3.728, 13.865], [9.338, 3.074, 12.67], [8.62, 2.339, 13.881], [2.546, 2.557, 10.7], [9.087, 0.887, 9.532], [4.045, 2.61, 11.283], [4.376, 4.826, 8.123], [2.085, 5.173, 13.365], [6.017, 6.33, 11.977], [0.939, 3.754, 16.152], [0.812, 4.648, 9.471], [0.984, 4.418, 7.88], [2.566, 1.468, 9.462], [7.535, 3.223, 14.753], [9.368, 2.627, 7.373], [7.934, 0.946, 13.447], [7.318, 6.586, 5.218], [1.026, 5.926, 5.622], [5.529, 4.662, 5.763], [0.946, 9.459, 19.667], [3.721, 5.997, 21.989], [6.208, 0.75, 23.748], [3.721, 9.496, 21.991], [7.404, 5.166, 16.18], [6.251, 5.997, 21.792], [1.004, 5.993, 21.813], [3.685, 4.179, 16.388], [6.207, 4.248, 23.746], [3.409, 0.743, 23.809], [2.131, 0.621, 20.023], [8.648, 7.744, 23.812], [0.963, 4.243, 23.769], [6.208, 7.753, 23.742], [8.978, 2.49, 21.997], [3.015, 2.467, 18.599], [3.626, 0.518, 18.622], [4.016, 0.25, 15.083], [10.159, 0.873, 20.114], [0.033, 4.161, 20.164], [2.321, 7.731, 19.57], [6.25, 9.504, 21.788], [2.26, 5.994, 23.392], [7.524, 0.397, 19.179], [8.911, 7.73, 17.984], [0.145, 5.801, 16.046], [10.095, 0.741, 22.292], [6.411, 2.008, 16.267], [7.501, 9.495, 23.376], [7.564, 7.956, 19.537], [1.005, 9.495, 21.811], [7.703, 8.573, 16.68], [5.324, 4.394, 19.995], [2.26, 2.492, 23.392], [4.791, 6.202, 18.237], [10.092, 4.241, 22.294], [7.591, 8.837, 13.8], [7.501, 5.994, 23.379], [2.26, 9.494, 23.393], [8.977, 9.492, 21.995], [7.574, 5.983, 18.011], [9.162, 4.174, 16.72], [6.252, 2.493, 21.789], [1.23, 2.511, 19.706], [10.364, 6.162, 18.059], [9.821, 9.62, 18.317], [7.5, 2.491, 23.378], [3.408, 7.744, 23.808], [4.839, 4.246, 22.273], [0.946, 5.97, 19.718], [6.317, 6.153, 19.649], [1.005, 2.488, 21.81], [3.723, 2.495, 21.993], [6.245, 9.513, 19.711], [4.14, 4.176, 18.332], [5.051, 7.692, 20.191], [4.838, 7.748, 22.27], [4.84, 0.746, 22.272], [2.437, 1.54, 15.514], [0.964, 7.745, 23.769], [8.647, 4.241, 23.81], [4.856, 1.028, 17.031], [10.094, 7.744, 22.294], [6.132, 3.7, 17.136], [10.312, 7.759, 20.142], [0.089, 1.921, 18.003], [0.964, 0.746, 23.769], [8.65, 0.74, 23.811], [4.68, 9.172, 18.281], [8.978, 5.993, 22.0], [3.407, 4.245, 23.807], [1.516, 2.129, 11.841], [2.438, 4.805, 19.187], [3.769, 7.642, 18.494], [5.777, -0.168, 12.505], [1.585, 6.015, 14.634], [8.911, 6.252, 15.391], [9.934, 2.647, 16.501], [4.909, 0.552, 20.112], [9.111, 0.742, 18.56], [6.282, 6.565, 15.283], [2.528, 3.254, 15.551], [5.358, 9.335, 15.292], [2.01, 9.804, 17.872], [2.264, 9.533, 15.097], [2.889, 7.383, 16.964], [5.151, 3.487, 12.808], [1.051, 0.599, 13.233], [8.404, 1.532, 17.0], [0.775, 4.918, 12.463], [1.778, 8.648, 16.472], [0.199, 7.935, 16.383], [9.915, 1.912, 14.853], [3.375, 0.11, 13.144], [6.733, 8.258, 15.241]]}, "notes_on_the_results": {"known_limit": "Where our DFT code holds a lanthanide's 4f shell in the core, it uses pslibrary's PAW files with an added f projector. That projector was set by agreement with VASP, so a repeat in VASP isn't wholly independent. "}, "run_times": ["melt and quench of 2 cells with the learned potential PET-MAD, 64 runs (167 atoms): 2,065 to 4,726 s each on 4 vCPUs (AMD EPYC, Intel Xeon).", "r²SCAN relaxation in our DFT code, 127 runs (167 atoms): 105 to 1,175 s each on 16 vCPUs (AMD EPYC, Intel Xeon).", "HSE06 single point in our DFT code, 4 runs (167 atoms): 451 to 855 s each on 16 vCPUs (AMD EPYC)."]}